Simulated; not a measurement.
{"step": "Ti(CH3)2Cp2* + H* → Ti(CH3)2(Cp)* + CpH*", "abbreviations": {"CpH": "cyclopentadiene, C5H6", "Cp": "cyclopentadienyl, C5H5"}, "face": "C54-TiSi₂(131)", "about": "Part of a network of reactions for the thermal atomic layer deposition of TiSi2 on itself. The slab was cut from the crystal at rev-vdW-DF2's lattice (a = 4.805, b = 8.267, c = 8.541 Å), and is 7.5 Å thick, with its lowest 50% of atoms held and Si and Ti outermost. In rev-vdW-DF2 its surface energy is 10% above that of the lowest face that was tried, (111), at chemical potentials midway between those of the film's equilibria with its two neighbouring solids. In rev-vdW-DF2's tests of this slab with Cl, CO and an adatom, a finer k-mesh than the energies' moved an energy of adsorption by up to 0.01 eV (0.8%), a wider cell (where the site was the same) by 0.008 eV (0.5%), and more held layers by 0.01 eV (0.7%), where the percentages are of those energies' mean size. By rev-vdW-DF2's static energies this ending would take up more Si even at the film's Si-poor limit, so a lone fragment here binds to a face that would probably be partly covered. The film is taken to be this form of the crystal, though it may grow in another, or be amorphous.", "method": "Plane-wave PAW DFT in our DFT code. rev-vdW-DF2 made the structures and vibrations, from starts that learned potentials proposed, and r²SCAN+rVV10, optB88-vdW and RPBE are single points on those structures. optB88-vdW is close kin to rev-vdW-DF2, so their agreement shows little, and RPBE has no dispersion, so it binds large fragments too weakly. A star marks what is adsorbed. Each fragment is alone in its cell on a clean face, where a film that grows is crowded and rough. Energies are electronic, with no zero-point energy unless they say so. The slab is Ti40Si80, with its lowest 60 atoms held, in a cell of 1.84 nm² by 27.5 Å, with a dipole correction. Its k-mesh is 2×2 shifted for structures and 3×3 for energies, which are extrapolated from a Gaussian smearing of 0.2 eV. Each energy had a search for lower electronic states. rev-vdW-DF2's also tested for a magnet, and the other methods have spin only where it found one. Wavenumbers are with the slab held still, so by the reduced mass the stretch of a bond to one of its atoms is too low, by up to about half where that atom is much the lighter. Reactants and products are each at their lowest found, and apart, from runs that aren't among those timed here. For a metal complex that any cycle doses, a whole silane, H2, O2, O3 and N2O, that is only among the forms in which it lands from the gas. Atoms count as bonded within 1.22 times the sum of their covalent radii plus 0.1 Å, and hollows of different stacking aren't told apart.", "search": "The learned potential PET-MAD began 64 scans, and refined the lowest. Another learned potential climbed from 32 copies of the lowest tops. DFT tried 2 of the lowest paths, and a lower one may exist. Moves between sites and conformers are taken to be faster than the step. One calculator jumped between all these structures, which is the likely cause of any warning on its trajectory's energy.", "known_errors": ["Against 15 barriers of small molecules on Ru, Rh, Ir and NiAl, derived from measurements (three are those of functionals that match molecular beams, one of them RPBE), the mean absolute error was 0.41 eV (46% of the mean size) in rev-vdW-DF2, 0.50 (55%) in r²SCAN+rVV10, 0.35 (39%) in optB88-vdW and 0.16 (18%) in RPBE. On average rev-vdW-DF2 put the 7 from the gas 0.56 eV (77%) too low, the 5 splittings on the surface 0.29 eV (31%) too low and the 3 recombinations 0.28 eV (22%) too high. In rev-vdW-DF2, 29 differences between them of over 0.2 eV (0.87 on average) were 58% off, and 86% had the right sign. So rev-vdW-DF2 missed our pass mark (0.2 eV and 25%, with differences under 50% off and 85% right in sign). RPBE met it. Trends between faces are barely tested. No measured case had a halogen, a precursor or a large ligand, or was on Mo or a silicide.", "In all 26 whole reactions that were checked against tabulated enthalpies (of metal halides, carbonyls and RuO₄), all four methods put the way from the gaseous precursor to the film too far uphill, by a mean 1.6 to 1.9 eV a molecule (47% to 57% of the mean size). Their spread doesn't show this error, and how it's shared among the steps is unknown.", "A random 162 steps were searched again on PET-MAD alone, about three times as hard and from another seed. In rev-vdW-DF2 its top was over 0.1 eV lower (about 14% of a typical barrier) in 24, and that much higher in 11. Only 10 of the lower ones were converged saddles that lead to the products, and those were at most 0.5 eV lower.", "As a test of the program alone, VASP made r²SCAN+rVV10 single points on the same structures for 1099 steps of smaller fragments without spin. Its barriers differed from our DFT code's by a mean 0.004 eV (0.6% of their mean size), and by at most 0.03."], "outcome": "On the lowest proposed path DFT couldn't converge this step's saddle, so the barrier is only an estimate, which may be too high or too low. The top is no stationary point: DFT relaxed it with its reacting coordinates held where PET-MAD's path was highest, and with springs on any other bond within the adsorbate that was about to part. ", "reaction_energy_eV": {"rev-vdW-DF2": -1.42, "r²SCAN+rVV10": -1.38, "optB88-vdW": -1.24, "RPBE": -0.69, "range": "0.73 eV, 62% of their mean size (0.18 eV without RPBE)", "signs": "agree"}, "in_rev-vdW-DF2": {"apart": {"Ti(CH3)2Cp2*": "C to 1 Ti (×2)", "H*": "H to 2 Ti", "Ti(CH3)2(Cp)*": "Ti to 3 Si and 2 Ti; C to 1 Ti (×2); H to 1 Ti (×2); C to 1 Si", "CpH*": "C to 1 Ti (×3); C to 1 Si and 1 Ti"}, "at_the_top": {"bonds_to_the_slab_Å": {"C6–Ti(s)": [2.46], "C20–Ti(s)": [2.42], "H21–Ti(s)": [2.05], "H30–Si(s)": [1.63], "H30–Ti(s)": [2.0]}, "own_bonds_Å": {"Ti1–C2": 2.16, "Ti1–C6": 2.21, "Ti1–C10": 2.36, "Ti1–C12": 2.39, "C10–C12": 1.42, "Ti1–C14": 2.41, "C12–C14": 1.42, "Ti1–C16": 2.41, "C14–C16": 1.42, "Ti1–C18": 2.37, "C10–C18": 1.42, "C16–C18": 1.41, "Ti1–C20": 2.46, "Ti1–C22": 2.44, "C20–C22": 1.43, "Ti1–C24": 2.44, "C22–C24": 1.41, "Ti1–C26": 2.47, "C24–C26": 1.42, "Ti1–C28": 2.46, "C20–C28": 1.43, "C26–C28": 1.41}, "bader_charge_e": -0.76, "bader_charges_e": {"Ti1": 1.71, "C2": -0.37, "C6": -0.52, "C10": -0.15, "C12": -0.12, "C14": -0.11, "C16": -0.11, "C18": -0.15, "C20": -0.31, "C22": -0.13, "C24": -0.13, "C26": -0.09, "C28": -0.12}, "work_function_eV": {"clean": 4.37, "with_it": 3.65}, "d_band_centre_of_the_bonded_atoms_when_clean_eV": 1.04, "largest_move_of_a_slab_atom_Å": 0.15, "wavenumbers_cm-1": "39 46 51 66 76 86 97 112 189 193 220 232 236 244 254 268 274 298 307 319 393 450 471 486 521 585 593 596 598 671 699 744 800 806 809 819 823 827 830 832 836 868 877 898 904 915 920 924 989 1009 1019 1043 1054 1060 1062 1103 1120 1133 1141 1221 1254 1325 1337 1363 1367 1369 1372 1394 1399 1415 1423 1432 1436 1445 2675 2716 2917 2924 2992 3009 3014 3097 3119 3129 3133 3140 3145 3147 3156 3159"}}, "notes": ["Ti(CH3)2Cp2* is taken as it lands from the gas, with no full bond from its Ti to the slab. A form with one may be much lower, and may be the one in which it lands on another face.", "Whatever has over nine atoms other than H is in a wider cell than the rest. Each energy is taken against its own cell's clean slab."], "run_times": ["a search for a fragment's poses with the learned potential PET-MAD (149 atoms): 2,437 s on 16 vCPUs (Intel Xeon).", "a search for a step's saddles with the learned potential PET-MAD (150 atoms): 6,613 s on 16 vCPUs (AMD EPYC).", "rev-vdW-DF2 search for a saddle and its ends in our DFT code, with the learned potential PET-MAD choosing the steps (150 atoms): 7,853 s on 16 vCPUs (AMD EPYC).", "rev-vdW-DF2 relaxation of a slab in our DFT code (120 atoms): 102 s on 16 vCPUs (AMD EPYC).", "rev-vdW-DF2 single point on a slab in our DFT code, with a search for lower electronic states, 3 runs (120 to 150 atoms): 76 to 809 s each on 16 vCPUs (AMD EPYC, Intel Xeon).", "r²SCAN+rVV10 single point on a slab in our DFT code, with a search for lower electronic states, 2 runs (120 to 150 atoms): 217 to 779 s each on 16 vCPUs (AMD EPYC, Intel Xeon).", "optB88-vdW single point on a slab in our DFT code, with a search for lower electronic states, 2 runs (120 to 150 atoms): 125 to 130 s each on 16 vCPUs (AMD EPYC, Intel Xeon).", "RPBE single point on a slab in our DFT code, with a search for lower electronic states, 2 runs (120 to 150 atoms): 179 to 221 s each on 16 vCPUs (Intel Xeon).", "searches for saddles and their ends with a learned potential, and not DFT (150 atoms): 32 s on one shared H100.", "rev-vdW-DF2 force constants of an adsorbate by finite differences in our DFT code, 5 runs (150 atoms): 1,013 to 3,189 s each on 16 vCPUs (AMD EPYC, Intel Xeon)."]}